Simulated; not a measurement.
{"formula": "ZrSnS3", "space_group": "Pnma", "property": "relaxed structure and ground state", "method": {"name": "SCAN", "program": "VASP 6.6.1", "in_general": "The crystal is relaxed with density functional theory in VASP, a plane-wave PAW code, using SCAN, a meta-GGA functional, with spin. DFT starts from a learned potential's guess (PET-MAD or PET-OMat) where that lies near the starting structure, and from the starting structure too where the guess goes far. A few collinear magnetic orders are tried wherever a moment survives, and the relaxation keeps the starting symmetry unless such an order lowers it. All this is at 0 K, for perfectly ordered crystals, without zero-point energy, spin–orbit coupling, a Hubbard U or long-range dispersion forces. VASP gives the energies, forces and stresses, and our own optimiser moves the atoms and the cell, with the stress corrected for the finite cutoff."}, "values": {"volume_Å3_per_atom": 24.62, "density_g_per_cm3": 4.13, "formation_energy_eV_per_atom": -1.284, "band_gap_eV": 1.23, "least_direct_gap_eV": 1.23, "magnetic_order": "none"}, "structure": {"cell": {"a": 9.404, "b": 3.741, "c": 13.997}, "sites": [["Zr", "4c", 0.1604, 0.25, 0.0483], ["Sn", "4c", 0.049, 0.25, 0.6685], ["S", "4c", 0.0109, 0.25, 0.8936], ["S", "4c", 0.1731, 0.25, 0.4935], ["S", "4c", 0.2708, 0.25, 0.2142]], "relaxed_in": "SCAN", "starting_structure": "a measured one from the Crystallography Open Database", "before_relaxation": {"space_group": "Pnma", "cell": {"a": 9.188, "b": 3.717, "c": 13.839}, "sites": [["Zr", "4c", 0.1638, 0.25, 0.0495], ["Sn", "4c", 0.0367, 0.25, 0.6715], ["S", "4c", 0.0123, 0.25, 0.8924], ["S", "4c", 0.1682, 0.25, 0.4918], ["S", "4c", 0.2742, 0.25, 0.2166]]}}, "measured": ["Measured at 295 K: a = 9.188 Å, b = 3.717 Å and c = 13.839 Å (Meetsma et al., Acta Crystallographica C, 1993; COD 2001131). The relaxed volume is 4.2% larger. In the measured cell, the relaxed fractional coordinates put every atom within 0.12 Å of its measured place."], "notes_on_the_results": {"notes": ["Relaxed ZrSnS₃: space group Pnma, 20 atoms in the primitive cell, 24.62 Å³ per atom, 4.13 g/cm³", "Neighbours: Zr has 6 S at 2.54 to 2.60 Å [ZrS₆ octahedron, angles 86 to 95°]. Sn has 4 S (2 at 2.60, 1 at 2.71 and 1 at 3.17 Å) [SnS₄, all to one side, with angles of 80, 87, 92 and 161°; 2 more S at 3.61 Å]. S1 has 3 Zr (1 at 2.58 and 2 at 2.60 Å) and 1 Sn at 3.17 Å. S2 has 2 Zr at 2.56 Å and 1 Sn at 2.71 Å. S3 has 1 Zr at 2.54 Å and 2 Sn at 2.60 Å. The shortest Zr–Sn distance is 3.71 Å, Zr–Zr 3.74 Å and Sn–Sn 3.74 Å.", "The strongest bonds, judged by their lengths, form chains, and the shortest contact between those is Sn–S at 3.17 Å.", "DFT ends in this structure both from the starting structure and from a learned potential's guess.", "Formation energy: −1.284 eV per atom, from ω-Zr (space group P6/mmm; SCAN puts this form 15 meV per atom lower than hcp Zr), grey Sn (space group Fd-3m) and orthorhombic S₈ (space group Fddd).", "Magnetism: no moments survive from a start with parallel spins.", "Band gap (SCAN): 1.23 eV, direct, at a point near k = (0.2, 0, 0). Here k is in the reciprocal axes of the conventional cell."]}, "run_times": {"this_calculation": ["VASP, SCAN single point, 2 runs (20 atoms, 12 k-points, spin-polarised, light settings): 8.9 to 11 min each on 4 vCPUs (Intel Xeon).", "The learned potential PET-OMat, finite-difference Hessian to precondition DFT's relaxation, 3 runs (20 atoms): 9 to 12 s each on 4 vCPUs (AMD EPYC), summing to 31 s.", "VASP, SCAN relaxation, 3 runs (20 atoms): from 10 min (8 k-points, 4 steps) to 16 min (12 k-points, 6 steps) on 16 vCPUs (AMD EPYC), summing to 42 min.", "VASP, SCAN single point with band energies (20 atoms, 20 k-points, bands at 107 k-points): 23 min on 16 vCPUs (AMD EPYC).", "Together these used 19 vCPU-hours."]}}